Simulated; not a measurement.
{"material": "amorphous Ta₃₁Ge₃₀Si₂₄Nb₁₅ oxide", "nominal_atomic_percent": {"Ge": 9.29, "Nb": 4.64, "O": 69.04, "Si": 7.43, "Ta": 9.6}, "how_its_cells_were_made": "The learned potential PET-MAD-S 1.6 cooled 6 melts of about 98 atoms (starting temperature 4100 to 4500 K) at 91 to 99 K/ps, with its pressure corrected to DFT's, to 45% of their starting temperature, and then to 300 K in a few ps. VASP, in r²SCAN+rVV10 without spin, then relaxed each glass's atoms and volume at 0 K. Springs kept the hot anions from pairing. So fast a quench leaves more disorder than a real glass has, and the composition may really crystallise or unmix.", "cell": "Number 4 of 6. One cell's values scatter about the glass's.", "atoms_in_the_cell": {"Ge": 10, "Nb": 4, "O": 69, "Si": 7, "Ta": 10}, "structure": {"method": "A learned potential's quench, last relaxed in r²SCAN+rVV10 by our DFT code.", "cubic_cell_side_angstrom": 11.446, "positions_angstrom": {"Ge": [[4.77, 1.11, 8.58], [0.58, 1.5, 1.84], [10.09, 11.31, 0.04], [10.65, 8.36, 0.93], [10.82, 1.03, 8.66], [5.04, 3.78, 6.93], [2.16, 9.31, 2.15], [2.5, 4.0, 9.79], [3.32, 1.61, 11.44], [4.74, 9.3, 3.68]], "Nb": [[4.18, 1.19, 4.99], [11.35, 8.75, 5.78], [1.96, 1.86, 7.02], [0.69, 11.13, 4.36]], "O": [[6.17, 7.43, 8.86], [5.89, 5.36, 10.49], [5.26, 4.78, 1.62], [8.12, 9.46, 8.92], [5.57, 8.38, 4.91], [3.74, 0.72, 7.21], [5.48, 9.36, 7.37], [7.69, 5.15, 8.51], [6.35, 2.63, 0.43], [5.81, 1.57, 5.77], [8.17, 2.79, 6.89], [9.05, 3.02, 1.44], [8.21, 10.04, 6.38], [3.77, 6.46, 5.97], [10.18, 5.36, 9.03], [10.42, 9.15, 7.49], [3.28, 9.36, 0.78], [2.12, 2.69, 8.72], [1.73, 1.2, 0.56], [7.09, 7.17, 6.42], [4.85, 7.18, 0.65], [10.21, 10.96, 4.95], [0.27, 9.25, 3.93], [6.19, 4.05, 5.63], [3.45, 3.35, 11.09], [10.59, 2.71, 8.43], [7.62, 6.8, 3.52], [1.02, 10.31, 6.03], [8.52, 3.09, 9.89], [1.2, 7.58, 6.2], [9.24, 8.1, 1.92], [1.08, 4.67, 10.59], [1.25, 5.1, 6.65], [4.11, 2.47, 3.63], [11.05, 0.76, 10.35], [5.34, 2.79, 8.4], [6.68, 2.65, 3.2], [0.85, 8.37, 1.49], [10.24, 9.61, 11.23], [4.59, 10.98, 4.18], [10.1, 4.58, 6.54], [8.44, 0.45, 11.39], [0.15, 3.21, 1.74], [10.74, 0.31, 1.58], [0.58, 2.74, 6.1], [3.53, 3.14, 6.29], [3.65, 7.79, 8.03], [3.79, 0.75, 10.01], [0.83, 0.59, 7.83], [4.36, 1.39, 1.35], [3.04, 5.24, 8.73], [11.42, 4.55, 4.26], [0.35, 1.45, 3.6], [3.13, 8.6, 3.45], [1.08, 7.12, 8.84], [2.26, 0.87, 5.25], [9.63, 7.86, 5.22], [9.44, 0.13, 8.12], [10.66, 6.94, 11.39], [5.56, 9.38, 10.84], [5.32, 5.44, 7.72], [1.79, 10.92, 2.73], [9.0, 3.35, 4.18], [9.6, 5.56, 2.26], [7.9, 9.74, 3.99], [6.08, 11.43, 8.9], [5.56, 9.25, 2.12], [7.38, 6.31, 0.97], [8.02, 0.85, 4.81]], "Si": [[8.44, 6.69, 2.12], [8.61, 10.84, 4.96], [4.81, 8.81, 0.73], [5.83, 5.91, 0.58], [6.33, 5.81, 9.0], [0.09, 4.29, 5.87], [9.11, 10.04, 7.76]], "Ta": [[8.11, 2.33, 0.04], [9.13, 3.93, 8.09], [6.25, 9.53, 9.06], [2.37, 6.5, 7.37], [7.81, 8.03, 4.93], [7.45, 2.63, 5.13], [5.15, 7.48, 6.83], [5.28, 2.93, 2.09], [0.06, 6.1, 9.96], [10.23, 3.92, 2.89]]}}, "density": {"method": "The volume that VASP's r²SCAN+rVV10 gave after the learned potential's quench.", "known_error": "It was 4% from the measured density (root mean square) in 45 oxide glasses and dense films.", "g_per_cm3": 4.66}, "thermal_conductivity": {"method": "Calculated by the harmonic theory of Allen and Feldman, in r²SCAN+rVV10 without spin, by our plane-wave PAW DFT code. That relaxed the cell's atoms again at its volume, to 0.003 eV/Å, and found its force constants by perturbation theory, at 500 eV and Γ. They were interpolated to 4×4×4 wavevectors, with the long-ranged forces of the Born charges. A mode's diffusivity sums its couplings to the others by the heat flux, and we gave that sum's delta function a Gaussian's standard deviation of 1.2 meV, which is four spacings of the lower half of the modes. The modes have Bose–Einstein statistics, and the structure is frozen at every temperature. Anharmonicity, the long free paths of sound waves, any electrons' heat and a film's interfaces are left out.", "known_error": "It usually reads low, and it failed its check on films. For about 55 bulk oxide glasses at room temperature, it gave a median 0.8 of the measured value, and 0.65 to 1.1 for eight in ten. About a quarter of those were measured as diffusivities, which we multiplied by our own heat capacities. For 19 oxide and nitride films the median was 0.8 too, but that range was 0.5 to 1.6, and it predicted the changes between one laboratory's films no better than assuming none. In–Zn and In–Ga–Zn oxides read 0.45 to 0.75, and no oxide of Hf or Zr could be checked. Other temperatures are nearly unchecked, and the cold values can be much lower still, as Si₃N₄'s was at 100 K.", "cautions": ["Some of these results are doubtful; see the notes after them."], "at_300_k_w_per_m_k": 0.603, "along_x_y_and_z_at_300_k_w_per_m_k": [0.654, 0.576, 0.579], "by_temperature_w_per_m_k": {"100 K": 0.353, "150 K": 0.453, "200 K": 0.519, "250 K": 0.567, "300 K": 0.603, "400 K": 0.653, "500 K": 0.684, "600 K": 0.704}, "notes_on_the_results": {"cautions": ["In this cell, some interpolated modes away from Γ are imaginary, and are left out."]}}, "dielectric_response": {"method": "Perturbation theory in r²SCAN+rVV10 by our DFT code, on a shifted 2×2×2 mesh, with the ions' part from the harmonic modes at Γ. One soft mode can dominate that part in a cell.", "known_error": "These weren't themselves checked against measurements. In 356 oxide cells both constants were a median 2% above those of a method in VASP, whose static constant erred by about 25% against measured oxides. That one was 1.6 to 1.8 times too high for five of nine films with much La or Zr, and only 0.4 to 0.6 of the four highest measured constants, those of Nb₂O₅, SrTa₂O₆, LaLuO₃ and a bismuth borate.", "electronic_dielectric_constant": 3.22, "static_dielectric_constant": 10.4, "mean_born_charges_e": {"Ge": 3.61, "Nb": 5.41, "O": -2.04, "Si": 3.75, "Ta": 5.68}}, "run_times": ["r²SCAN+rVV10 relaxation, perturbation theory with a field and Allen–Feldman sums in our DFT code (100 atoms): 659 s on 16 vCPUs (AMD EPYC)."]}